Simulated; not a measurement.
{"step": "Mo(cyclo[CCHCHCHCHCH])* → Mo* + cyclo[CCHCHCHCHCH]*", "face": "tetragonal MoSi₂(112)", "about": "Part of a network of reactions for the thermal atomic layer deposition of MoSi2 on itself. The slab was cut from the crystal at rev-vdW-DF2's lattice (a = 3.215, c = 7.867 Å), and is 8.3 Å thick, with its lowest 57% of atoms held and Si outermost. In rev-vdW-DF2 it had the lowest surface energy of 19 endings of 9 low-index faces that aren't polar, each in its smallest cell, at chemical potentials midway between those of the film's equilibria with its two neighbouring solids. In rev-vdW-DF2's tests of this slab with Cl, CO and an adatom, a finer k-mesh than the energies' moved an energy of adsorption by up to 0.02 eV (1.8%), a wider cell (where the site was the same) by 0.03 eV (2.3%), and more held layers by 0.09 eV (7.4%), where the percentages are of those energies' mean size. Its outer atoms shift off their symmetric places, in patterns that lie within 0.02 eV a cell of one another. The film is taken to be this form of the crystal, though it may grow in another, or be amorphous.", "method": "Plane-wave PAW DFT in our DFT code. rev-vdW-DF2 made the structures and vibrations, from starts that learned potentials proposed, and r²SCAN+rVV10, optB88-vdW and RPBE are single points on those structures. optB88-vdW is close kin to rev-vdW-DF2, so their agreement shows little, and RPBE has no dispersion, so it binds large fragments too weakly. A star marks what is adsorbed. Each fragment is alone in its cell on a clean face, where a film that grows is crowded and rough. Energies are electronic, with no zero-point energy unless they say so. The slab is Mo24Si60, with its lowest 48 atoms held, in a cell of 1.24 nm² by 27.5 Å, with a dipole correction. Its k-mesh is 2×2 shifted for structures and 3×3 for energies, which are extrapolated from a Gaussian smearing of 0.2 eV. Each energy had a search for lower electronic states. rev-vdW-DF2's also tested for a magnet, and the other methods have spin only where it found one. Wavenumbers are with the slab held still, so by the reduced mass the stretch of a bond to one of its atoms is too low, by up to about half where that atom is much the lighter. Reactants and products are each at their lowest found, and apart, from runs that aren't among those timed here. Atoms count as bonded within 1.22 times the sum of their covalent radii plus 0.1 Å, and hollows of different stacking aren't told apart.", "search": "The learned potential PET-MAD began 64 scans, and refined the lowest, which it also tried at 24 other places. Another learned potential climbed from 32 copies of the lowest tops. DFT tried 4 of the lowest paths, and a lower one may exist. Moves between sites and conformers are taken to be faster than the step. One calculator jumped between all these structures, which is the likely cause of any warning on its trajectory's energy.", "known_errors": ["Against 15 barriers of small molecules on Ru, Rh, Ir and NiAl, derived from measurements (three are those of functionals that match molecular beams, one of them RPBE), the mean absolute error was 0.41 eV (46% of the mean size) in rev-vdW-DF2, 0.50 (55%) in r²SCAN+rVV10, 0.35 (39%) in optB88-vdW and 0.16 (18%) in RPBE. On average rev-vdW-DF2 put the 7 from the gas 0.56 eV (77%) too low, the 5 splittings on the surface 0.29 eV (31%) too low and the 3 recombinations 0.28 eV (22%) too high. In rev-vdW-DF2, 29 differences between them of over 0.2 eV (0.87 on average) were 58% off, and 86% had the right sign. So rev-vdW-DF2 missed our pass mark (0.2 eV and 25%, with differences under 50% off and 85% right in sign). RPBE met it. Trends between faces are barely tested. No measured case had a halogen, a precursor or a large ligand, or was on Mo or a silicide.", "In all 26 whole reactions that were checked against tabulated enthalpies (of metal halides, carbonyls and RuO₄), all four methods put the way from the gaseous precursor to the film too far uphill, by a mean 1.6 to 1.9 eV a molecule (47% to 57% of the mean size). Their spread doesn't show this error, and how it's shared among the steps is unknown.", "A random 162 steps were searched again on PET-MAD alone, about three times as hard and from another seed. In rev-vdW-DF2 its top was over 0.1 eV lower (about 14% of a typical barrier) in 24, and that much higher in 11. Only 10 of the lower ones were converged saddles that lead to the products, and those were at most 0.5 eV lower.", "As a test of the program alone, VASP made r²SCAN+rVV10 single points on the same structures for 1099 steps of smaller fragments without spin. Its barriers differed from our DFT code's by a mean 0.004 eV (0.6% of their mean size), and by at most 0.03."], "outcome": "The top is a saddle that was converged on DFT's forces, with a negative curvature along its mode. DFT relaxations from its two sides gave the structures before and after it. Those could stop at 0.05 eV/Å, so either may be a shelf and no true minimum. It's the highest point of a path of several stages, not all of which DFT followed. The reactants are still whole on both sides of this saddle, so it only changes how they're bound. ", "top_above_the_reactants_eV": {"rev-vdW-DF2": 1.76, "r²SCAN+rVV10": 1.9, "optB88-vdW": 1.62, "RPBE": 1.71, "range": "0.28 eV, 16% of their mean size (0.28 eV without RPBE)"}, "reaction_energy_eV": {"rev-vdW-DF2": 1.58, "r²SCAN+rVV10": 1.67, "optB88-vdW": 1.35, "RPBE": 0.93, "range": "0.74 eV, 54% of their mean size (0.32 eV without RPBE)", "signs": "agree"}, "rates": {"about": "By transition-state theory, at kT/h over the highest in free energy of the top and the two sides, with no tunnelling, diffusion or count of equivalent paths. Where two fragments meet, a constant is per site, and is to be multiplied by both coverages. The adsorbate's atoms vibrate harmonically on a rigid slab, with imaginary modes and those under 50 cm⁻¹ raised to that, which understates the entropy of what is loosely bound.", "°C": [200, 300, 400], "forward": {"rev-vdW-DF2_zero_point_change_to_the_top_eV": -0.05, "rev-vdW-DF2_prefactor_over_the_top_at_300_°C_per_s": "2.4e+13", "log10_rate_constant_per_s": {"rev-vdW-DF2": [-4.9, -1.6, 0.7], "r²SCAN+rVV10": [-6.3, -2.8, -0.4], "optB88-vdW": [-3.4, -0.4, 1.7], "RPBE": [-4.3, -1.2, 1.1], "range": [2.9, 2.4, 2.1], "range_without_RPBE": [2.9, 2.4, 2.1]}}, "backward": {"rev-vdW-DF2_zero_point_change_to_the_top_eV": -0.05, "rev-vdW-DF2_prefactor_over_the_top_at_300_°C_per_s": "6.0e+11", "log10_rate_constant_per_s": {"rev-vdW-DF2": [10.3, 10.6, 10.8], "r²SCAN+rVV10": [9.9, 10.2, 10.5], "optB88-vdW": [9.4, 9.8, 10.1], "RPBE": [4.0, 5.4, 6.4], "range": [6.3, 5.2, 4.4], "range_without_RPBE": [0.9, 0.8, 0.7]}}}, "in_rev-vdW-DF2": {"apart": {"Mo(cyclo[CCHCHCHCHCH])*": "Mo to 2 Mo and 5 Si; C to 1 Si", "Mo*": "Mo to 2 Mo and 5 Si", "cyclo[CCHCHCHCHCH]*": "C to 1 Si"}, "along_the_path": {"before": {"eV_against_the_top_on_the_structures_mesh": -0.65, "parting_Mo1–C7_Å": 2.33, "bonded": "Mo to 2 Mo and 5 Si; C to 1 Si"}, "top": {"eV_against_the_top_on_the_structures_mesh": 0.0, "parting_Mo1–C7_Å": 2.37, "bonded": "Mo to 2 Mo and 5 Si; C to 1 Si"}, "after": {"eV_against_the_top_on_the_structures_mesh": -0.17, "parting_Mo1–C7_Å": 3.29, "bonded": "Mo to 2 Mo and 5 Si; C to 1 Si"}}, "at_the_top": {"bonds_to_the_slab_Å": {"Mo1–Si(s)": [2.51, 2.52, 2.53, 2.6, 2.63], "Mo1–Mo(s)": [3.23, 3.23], "C2–Si(s)": [1.96]}, "own_bonds_Å": {"C2–C3": 1.44, "Mo1–C5": 2.58, "C3–C5": 1.4, "Mo1–C7": 2.37, "C5–C7": 1.42, "Mo1–C9": 2.66, "C7–C9": 1.42, "C2–C11": 1.39, "C9–C11": 1.43}, "bader_charge_e": -0.41, "bader_charges_e": {"Mo1": 0.38, "C2": -0.59, "C3": -0.07, "C5": -0.09, "C7": -0.15, "C9": -0.1, "C11": -0.02}, "work_function_eV": {"clean": 4.58, "with_it": 4.0}, "d_band_centre_of_the_bonded_atoms_when_clean_eV": -0.28, "largest_move_of_a_slab_atom_Å": 0.33, "wavenumbers_cm-1": "73i 70 110 143 167 179 203 208 275 374 441 588 593 650 729 811 844 899 916 948 986 1000 1027 1129 1149 1271 1310 1367 1433 1467 1481 3048 3050 3082 3090 3100", "structure_Å": "Mo1 0.00 0.00 0.82; C2 3.00 0.51 1.88; C3 2.07 1.56 2.23; H4 2.34 2.59 2.01; C5 0.85 1.31 2.87; H6 0.20 2.15 3.15; C7 0.45 -0.02 3.15; H8 -0.48 -0.23 3.69; C9 1.36 -1.06 2.84; H10 1.12 -2.09 3.12; C11 2.65 -0.77 2.30; H12 3.30 -1.62 2.06; Si(s) -0.05 -0.02 -1.78; Mo(s) 2.38 -0.79 -1.23; Mo(s) -0.84 2.41 -1.16; Si(s) 1.51 1.57 -0.48; Si(s) -1.67 -1.60 -0.44; Si(s) 0.73 -2.27 -0.02; Si(s) -2.29 0.77 0.14; Si(s) 4.01 0.77 0.22"}}, "run_times": ["a search for a fragment's poses with the learned potential PET-MAD (96 atoms): 1,053 s on 16 vCPUs (AMD EPYC).", "a search for a step's saddles with the learned potential PET-MAD (96 atoms): 4,393 s on 16 vCPUs (AMD EPYC).", "rev-vdW-DF2 search for a saddle and its ends in our DFT code, with the learned potential PET-MAD choosing the steps, 2 runs (96 atoms): 1,170 to 3,459 s each on 16 vCPUs (AMD EPYC).", "rev-vdW-DF2 relaxation of a slab in our DFT code (84 atoms): 23 s on 16 vCPUs (AMD EPYC).", "rev-vdW-DF2 single point on a slab in our DFT code, with a search for lower electronic states, 3 runs (84 to 96 atoms): 18 to 291 s each on 16 vCPUs (AMD EPYC).", "r²SCAN+rVV10 single point on a slab in our DFT code, with a search for lower electronic states, 2 runs (84 to 96 atoms): 123 to 165 s each on 16 vCPUs (AMD EPYC).", "optB88-vdW single point on a slab in our DFT code, with a search for lower electronic states, 2 runs (84 to 96 atoms): 34 to 77 s each on 16 vCPUs (AMD EPYC).", "RPBE single point on a slab in our DFT code, with a search for lower electronic states, 2 runs (84 to 96 atoms): 23 to 47 s each on 16 vCPUs (AMD EPYC).", "searches for saddles and their ends with a learned potential, and not DFT (96 atoms): 26 s on one shared H100.", "rev-vdW-DF2 force constants of an adsorbate by finite differences in our DFT code, 2 runs (96 atoms): 608 to 955 s each on 16 vCPUs (AMD EPYC)."]}